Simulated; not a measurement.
{"formula": "Ti5Te4", "space_group": "I4/m", "property": "relaxed structure and formation energy", "method": {"name": "r²SCAN", "program": "dft", "known_error": "On compounds other than oxides and halides in our tests, it missed measured formation enthalpies by 0.06 eV per atom and volumes by 1.6% on average. Its competing phases and elements may have used any of our builds. Put on one zero, their energies agreed within 0.13 meV per atom in nine of ten, but about one magnetic run in fifty ended in another state."}, "notes": ["A learned potential took the relaxation's first steps, and DFT finished it. No distortion of lower symmetry was looked for, except any that an order of spins or orbitals brings, so the crystal may be unstable against one.", "The values with spin–orbit coupling rest on a further run, with no atom moved and the spins started along c. All the others leave it out.", "The hull is built from a list of measured and predicted phases of these elements, in the same method. Most of those were relaxed by a learned potential and then loosely by DFT, which in a few left the potential's cell as it was.", "In our tests the cohesive energies of 22 transition metals missed by 0.4 eV per atom on average, and a compound carries its elements' errors in proportion.", "The states at the Fermi level are averaged over about 0.1 eV.", "A label such as Ti1 counts that element's sites, in the structure's order.", "The formation energy is relative to ω-Ti (lower in r²SCAN than its usual form) and trigonal Te.", "Our list of phases has no other structure of this formula, so none was compared."], "caution": "Some of these results are doubtful; see the notes after them.", "structure": {"cell": {"a": 10.302, "c": 3.93}, "sites": [["Ti", "2a", 0, 0, 0], ["Ti", "8h", 0.3185, 0.3926, 0], ["Te", "8h", 0.0683, 0.2724, 0]], "relaxed_in": "r²SCAN", "before_relaxation": {"source": "a measured one from the Crystallography Open Database", "space_group": "I4/m", "cell": {"a": 10.164, "c": 3.772}, "sites": [["Ti", "2a", 0, 0, 0], ["Ti", "8h", 0.3144, 0.3752, 0], ["Te", "8h", 0.0589, 0.2797, 0]]}}, "values": {"formation_energy_eV_per_atom": -0.788, "energy_above_hull_meV_per_atom": 0, "cohesive_energy_eV_per_atom": 4.4, "band_gap_eV": 0.0, "states_at_fermi_level_per_eV_per_atom": 0.52, "unenhanced_sommerfeld_coefficient_mJ_per_K2_per_mol_of_atoms": 1.22, "density_g_per_cm3": 5.97, "volume_Å3_per_atom": 23.17, "magnetic_order": "antiferromagnetic", "kind_of_order_is_decided_in_this_method": true, "net_moment_μB_per_formula_unit": 0.0, "formation_energy_with_spin_orbit_eV_per_atom": -0.78, "band_gap_with_spin_orbit_eV": 0.0, "states_at_fermi_level_with_spin_orbit_per_eV_per_atom": 0.52, "dimensions_of_bonding": 3, "is_polar": false, "nearest_neighbours_Å": {"Ti–Te": 2.83}, "neighbours": {"Ti1": "4 Te at 2.89 Å and 8 Ti at 2.93 Å", "Ti2": "5 Te (2 at 2.83, 2 at 2.85 and 1 at 2.86 Å) and 4 Ti (2 at 2.93 and 2 at 3.07 Å)", "Te": "6 Ti at 2.83 to 2.89 Å"}, "lowest_mixture_of_other_formulas": [{"formula": "TiTe", "space_group": "Pnma", "share_of_atoms": 0.667, "formation_energy_eV_per_atom": -0.779, "structure_is_by_analogy": true}, {"formula": "Ti2Te", "space_group": "C2/m", "share_of_atoms": 0.333, "formation_energy_eV_per_atom": -0.557, "structure_is_by_analogy": true}], "energy_above_that_mixture_meV_per_atom": -83}, "measured": ["Measured at an unlisted temperature: a = 10.164 Å and c = 3.772 Å (Grønvold et al., Acta Crystallographica 14, 930, 1961; COD 2310397). The relaxed volume is 7.0% larger. In the measured cell, the relaxed fractional coordinates put every atom within 0.19 Å of its measured place.", "Measured: volume 21.65 Å³/atom (diffraction)."], "notes_on_the_results": {"notes": ["Its volume ends 7% larger than in the measured structure from which it began, which is beyond the usual error.", "Through its 4 Te, Ti1 shares edges with 8 Ti, and corners with 4 Ti (Ti–Te–Ti 130°). Through its 5 Te, Ti2 shares edges with 8 Ti, and corners with 9 Ti (Ti–Te–Ti 123 to 136°).", "Only some starts reach its moments, and DFT often gives such a metal moments that the real one lacks, so this one's may not be real.", "In its magnetic order, a distortion strains the crystal by up to 1.7% and shifts atoms by up to 0.07 Å, which is averaged out in the structure that is given. Before that averaging, half of Ti2 has 5 Te at 2.81 to 2.85 Å and half has 5 Te at 2.83 to 2.89 Å."]}, "run_times": {"relaxation_and_ground_state": ["r²SCAN single point, 13 runs (9 atoms): from 6 s (192 k-points, light settings) to 36 s (160 k-points, spin-polarised, light settings) on 4 vCPUs (AMD EPYC), summing to 3.6 min.", "r²SCAN single point, 12 runs: from 7 s (9 atoms, 648 k-points) to 93 s (18 atoms, 324 k-points, spin-polarised) on 16 vCPUs (AMD EPYC), summing to 5.0 min.", "r²SCAN relaxation, 4 runs: from 7 s (9 atoms, 192 k-points, 5 steps) to 71 s (18 atoms, 96 k-points, spin-polarised, 8 steps) on 16 vCPUs (AMD EPYC), summing to 2.0 min.", "r²SCAN single point (18 atoms, 80 k-points, spin-polarised, light settings): 36 s on 16 vCPUs (AMD EPYC).", "r²SCAN single point with band energies (18 atoms, 324 k-points, bands at 292 k-points, spin-polarised): 1.9 min on 16 vCPUs (AMD EPYC).", "r²SCAN single point with density of states (18 atoms, 48 k-points, 384-point k-mesh for the density of states, spin-polarised): 43 s on 16 vCPUs (AMD EPYC).", "r²SCAN+SOC single point with density of states (18 atoms, 48 k-points, 384-point k-mesh for the density of states): 13 min on 16 vCPUs (AMD EPYC).", "Together these used 6.5 vCPU-hours."]}}